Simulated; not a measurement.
{"film": "amorphous In–Ga oxide (In:Ga = 2:1)", "defect": "one Cl in place of an O", "method": "Plane-wave PAW DFT in our DFT code, at the one k-point (¼, ¼, ¼) and at the film's own fixed lattice. r²SCAN found the structures, with the middle of a smooth cutoff at 330 eV in the searches and then at 540 eV. HSE06, DD-PBE0 and HISS are single points at those structures, at 510 eV. DD-PBE0 has 1/ε∞ = 0.259 of exact exchange, by the film's calculated ε∞, and HISS is a double range-separated hybrid. An even number of electrons was relaxed without spin, and then tested for a lower magnetic state in r²SCAN, but not in the hybrids. \"HSE06, relaxed\" is no single point, but has each structure converged again in HSE06. At each charge DFT relaxed starting structures about the site. Where a first round of those gave a form of the wanted sort, with an even number of electrons, a learned potential proposed more. The lowest form of that sort was taken, which needn't be the lowest in the cell. Where hops were searched, it then settled, step by step, into any lower minimum that it reaches with its charge kept, either over less than 0.2 eV or, if that minimum is no hop away, by a way no higher than its lowest hop. The film wasn't annealed about it. At +1 it's the ion Cl⁻ at the chosen O's site, or within 2.5 Å of it. At −1, r²SCAN searched for a form that traps two further electrons on metals, of which one lies within 4.2 Å of that site or of the ion. Where there is none, or the level (+1/−1) lies over the conduction edge, it's a shallow donor as far as this search shows, and any such trap is at most metastable. Its starts had the ion at or beside its site, so that form and level are for an ion that has had no time to diffuse away. Parting into a neutral vacancy and a distant ion is often lower, and is estimated apart, where both were calculated. That adds the vacancy's formation energy to that of the added ion that is its cell's lowest in r²SCAN, with no interaction or barrier. Charge 0 wasn't searched, since all three traps of one electron that we tested gave it to the band in a larger cell. A formation energy has the Fermi level at the same method's conduction edge, counts Cl from ½Cl₂ and O from ½O₂ at rest, and has Kumagai and Oba's correction for a charge's images. A level (q/q′) is the Fermi level at which those charges' lowest forms tie. Unless they say otherwise, levels are counted from the same method's conduction edge in the perfect cell, with its atoms at rest, so a positive one is in the band. The valence edge is that cell's highest filled level, and a level under it means that the holes would rather be in the band. Two charges' forms may lie at different places, and what is calculated from both then includes the energy of that move. A site that has no such form, as one that traps nothing, has no value. Two sites that lead to one form count once. Each quantity is over the sites that have it in all the methods shown, if there are at least four, and a method that lacks over a fifth of its sites isn't shown. Any groups are by the metals about the defect's anion, or for a level or a filling about the O that was taken out.", "film's_making": "The film is modelled by 8 cubic, periodic and stoichiometric cells of 180 atoms, with no surface and no hydrogen of their own. A learned potential cooled each from a melt, at 10 K/ps from 1,900 to 700 K, at no pressure. r²SCAN relaxed the cells to zero pressure, though a cube keeps a shear stress of about 1 GPa, and aged them: it put a vacancy (neutral, and +2) or a proton at each O, or a hydride beside each metal atom, relaxed, undid that and relaxed again, and kept any form that was over 0.04 eV lower with no O–O or metal–metal bond. A wider search can still find lower ones. A sputtered or ALD film isn't made so, and its structure may differ.", "known_errors": {"levels": "At 30 sites of ten such defects in three compositions, r²SCAN's search was repeated with up to twice the starts and other random shakes. Of their 55 forms, 51 kept their energy within 0.05 eV. The other four differed by 0.3 to 0.5 eV (20 to 35% of r²SCAN's mean gap), two each way, so a search can miss a lower form. The two that fell were among the five traps beside F or Cl, so the level (+1/−1) may well be too high, there by 0.15 eV. In cells four times as large, relaxed again in r²SCAN at the lower cutoff and with no new search, 55 formation energies moved by 0.13 eV, and 39 levels by 0.12 (root mean squares; both about 9% of that gap). Those of charged added O, of two holes and of two trapped electrons moved by up to 0.5. At the same structures, 16 r²SCAN levels differed in VASP by 0.04 eV, and 47 formation energies by 0.08 (root mean squares; 3 and 6% of that gap). At 15 sites this defect's formation energy at +1 was higher there, by 0.13 eV (9%) on average, for a reason that we haven't traced. From each method's conduction edge, 27 two-electron levels of added O, and of N, F or Cl in an O's place, lay on average 0.60 eV higher in r²SCAN than in the RPA with G₀W₀'s edge, and 0.42 higher in HSE06 (20 and 14% of G₀W₀'s gap). DD-PBE0's and HISS's differed from the RPA's by 2 and 4% of it (root mean squares)."}, "lab_check": {"levels": "No energy or level of this defect in an amorphous film was compared with a measurement, so those and their trends with composition are unchecked. In crystals, the enthalpies of making ZnCl₂, GaCl₃ and InCl₃ from their metals' oxides and Cl₂, with O₂ given off, were compared with measured ones, at 298 K and with r²SCAN's harmonic modes. HSE06's were 0.06 eV off for each Cl (a root mean square; 25% of these small enthalpies), within our bar of 0.2 eV, r²SCAN's 28%, DD-PBE0's 24% and HISS's 9%. HSE06's changes between metals were off by 12% of the measured changes, within our bar of 50%. None has dispersion, which would lower these open crystals, so errors may cancel there. HSE06's gap of amorphous InGaZnO₄ is 21% under measured ones, and DD-PBE0's and HISS's are 8 to 9% over."}, "density_g/cm³": 6.44, "sites": "8 in 8 cells, each an O that was chosen at random, apart from its cell's others", "of_which_had_their_hops_searched,_and_so_could_settle_lower": 8, "sites_with_no_trap_for_further_electrons_at_the_defect_in_r²SCAN,_which_alone_searched_them": 1, "the level (+1/−1) from the conduction edge, in eV": {"sites": 7, "note": "It leaves out the 1 at which r²SCAN found no trap. At 5 of the 7 the trap is shallow in r²SCAN, and a larger cell may not hold it."}, "the Fermi level at which the ion at charge +1 would take two electrons and part into a neutral vacancy and a distant ion, from the conduction edge, in eV": {"sites": 4, "note": "Those that have it needn't be typical. At 2 of the 4 the vacancy is shallow in r²SCAN."}, "the energy of filling the same site's vacancy from ½Cl₂, from charge 0 to +1, with electrons at the conduction edge, in eV": {"sites": 4, "note": "Those that have it needn't be typical."}, "the energy of filling the same site's vacancy from ½Cl₂, from charge +2 to +1, with electrons at the conduction edge, in eV": {"sites": 4, "note": "Those that have it needn't be typical."}}